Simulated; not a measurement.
{"formula": "Lu2Si2O7", "space_group": "C2/m", "property": "surface energy and band edges", "of": {"face": "(1 1 1)", "termination": "O, with LuO at 0.66 Å beneath it as cut"}, "method": {"name": "r²SCAN on a slab, with HSE06 for the band edges that are marked so", "program": "dft", "known_error": "In our tests on ten faces, ionisation energies were on average 0.4 eV off in HSE06 and 0.8 in r²SCAN, and up to 1.1 and 1.7 too low (MgO), and seven faces' affinities 0.3 and 0.4 eV off on average, and up to 0.9 and 1.2; the surface energy is untested."}, "notes": ["The band edges are the crystal's own, and leave out the face's states in the gap.", "The cut breaks 4.7 Lu–O (2.20 Å) and 4.7 Si–O (1.62 Å) bonds per nm², for the two new faces together.", "The slab is bare and stoichiometric. A learned potential (PET-OMat) chose its cut and starting positions, from which r²SCAN relaxed it, with its middle held. A reconstruction may have been missed.", "The remaining notes are on the crystal's structure and ground state.", "The gap in r²SCAN is typically 20 to 30% too narrow, by our tests."], "caution": "Some of these results are doubtful; see the notes after them.", "values": {"surface_energy_J_per_m2": 1.4, "ionisation_energy_eV": 6.75, "electron_affinity_eV": 1.44, "ionisation_energy_hse06_eV": 7.59, "electron_affinity_hse06_eV": 1.05, "gap_at_face_eV": 4.67, "filled_surface_states_above_valence_top_eV": 0.31, "empty_surface_states_below_conduction_bottom_eV": 0.34, "tensile_surface_stress_averaged_over_directions_N_per_m": -0.1, "outer_atoms_move_out_from_slab_middle_A": {"O": -0.25}}, "structure": {"cell": {"a": 6.758, "b": 8.83, "c": 4.727, "beta": 102.08}, "sites": [["Lu", "4g", 0, 0.3075, 0], ["Si", "4i", 0.22, 0, 0.4114], ["O", "2c", 0, 0, 0.5], ["O", "4i", 0.3846, 0, 0.7154], ["O", "8j", 0.2362, 0.1516, 0.2197]], "relaxed_in": "r²SCAN", "starting_structure": "a measured one from the Crystallography Open Database", "slab": {"atoms": 66, "thickness_A": 19.3, "surface_cell": {"a": 5.56, "b": 7.74, "gamma": 83.7}}}, "ground_state": {"method": "r²SCAN", "program": "dft", "energy_above_hull_meV_per_atom": 0, "magnetic_order": "none"}, "notes_on_the_results": {"notes": ["Relaxing forms new Si–O bonds of 1.65 Å in place of severed ones.", "It moves O atoms by up to 1.6 Å, so the values are of a face that has rearranged, and may no longer end as it was cut."]}, "run_times": {"this_property": ["The learned potential PET-OMat, screening and relaxations of candidate slabs, 3 runs (at most 128 atoms): from 54 s (1 face) to 8.8 min (14 faces) on 16 vCPUs (Intel Xeon), summing to 12 min.", "r²SCAN relaxation in a fixed cell, 6 runs (cell with vacuum): from 37 s (22 atoms, 12 k-points, 6 steps) to 3.4 min (66 atoms, 9 k-points, 6 steps) on 16 vCPUs, summing to 12 min.", "r²SCAN single point, 7 runs: from 4 s (11 atoms, 90 k-points) to 23 s (33 atoms, 15 k-points, cell with vacuum) on 4 vCPUs (AMD EPYC), summing to 71 s.", "r²SCAN single point, 5 runs (cell with vacuum): from 10 s (33 atoms, 20 k-points) to 66 s (66 atoms, 12 k-points) on 16 vCPUs, summing to 2.9 min.", "r²SCAN single point with band energies, 3 runs (cell with vacuum): from 52 s (55 atoms, 15 k-points, bands at 29 k-points) to 2.3 min (66 atoms, 12 k-points, bands at 29 k-points) on 16 vCPUs (AMD EPYC), summing to 4.2 min.", "r²SCAN single point with band energies, 2 runs (11 atoms, bands at 1 k-point): 3 s (54 k-points) and 4 s (36 k-points) on 4 vCPUs (AMD EPYC).", "HSE06 single point with band energies (11 atoms, 36 k-points, bands at 2 k-points): 16 s on 16 vCPUs (AMD EPYC).", "HSE06 single point, 3 runs (cell with vacuum): from 2.5 min (22 atoms, 9 k-points) to 8.8 min (33 atoms, 6 k-points) on 16 vCPUs, summing to 17 min.", "Together these used 13 vCPU-hours.", "These runs were for 3 cuts of its faces together."]}}